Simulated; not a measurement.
{"formula": "BaFeAl3", "space_group": "Pm-3m", "property": "orbital make-up of the electronic states", "method": {"name": "r²SCAN, with Löwdin's projections of the states", "program": "our DFT code", "known_error": "In our tests on 61 crystals, our DFT code and VASP agreed within 0.05 eV on a centre and 1 point on a share nine times in ten, but another choice of orbitals often changes a share by 10 to 60% of itself, and typically moves a centre by 0.1 eV, or by 0.3 for an early metal's d and 0.7 for a metal's p."}, "notes": ["Our DFT code projects the states on free atoms' orbitals, made orthogonal by Löwdin's method, and our own script averages over energy, so counts and shares are approximate.", "A shell's centre is the mean energy of the middle 80% of its filled states, over all its element's atoms, and its marks are the means around their 10% and 90% points. Its count includes its share of the bonds, so a formally empty shell has one too.", "Energies are from the Fermi level, and states are counted down to −12 eV, or −17 for Ba 5p and Al 3p. A shell may have gaps between its marks, so its centre is a mean and needn't be a level. Weight in a distant band can pull a mark far out, and the centre too.", "Densities of states are of both spins, and are converged to about 5%, except beside narrow peaks and in dips. Those at the Fermi level are averaged over about 0.1 eV, so beside a steep edge they take in its tail.", "The rest of the states lies in shells that aren't named, such as most elements' outer s, or in no orbital, as between the atoms. Most metals' empty p shells aren't projected on, so their neighbours' counts and shares take in part of that weight.", "The empty d shell of Ba is projected on for the shares, and not for the counts.", "The d shell of Ba is wide enough to take in part of the neighbours' states, so its weight at the Fermi level can be too high.", "These states are calculated without spin–orbit coupling, which would split Ba 5p.", "The remaining notes are on the crystal's structure and ground state.", "r²SCAN puts the magnetic metals Cr, Fe and Co too low in energy beside many of their compounds, so one that has been made can seem unstable, most of all where that element is among its competing phases.", "r²SCAN can give a metal moments that are too large, or that the real one lacks, and can choose the wrong order."], "structure": {"cell": {"a": 4.727}, "sites": [["Ba", "1a", 0, 0, 0], ["Fe", "1b", 0.5, 0.5, 0.5], ["Al", "3c", 0, 0.5, 0.5]], "relaxed_in": "r²SCAN", "starting_structure": "a calculated one from the Alexandria database"}, "values": {"filled_shells": {"Ba 5p": {"electrons_per_atom": 5.9, "centre_eV": -13.6, "lower_mark_eV": -13.8, "upper_mark_eV": -11.8}, "Fe 3d": {"electrons_per_atom": 7.1, "centre_eV": -2.34, "lower_mark_eV": -3.4, "upper_mark_eV": -1.3}, "Al 3p": {"electrons_per_atom": 2.3, "centre_eV": -2.71, "lower_mark_eV": -7.4, "upper_mark_eV": -1.0}}, "states_at_the_fermi_level_per_eV_per_atom": 0.31, "mean_states_per_eV_per_atom_in_ranges_from_the_fermi_level": {"−1.5 to 0 eV": 0.34, "−0.3 to 0 eV": 0.38, "0 to 0.3 eV": 0.33, "0 to 1.5 eV": 0.49}, "shares_at_the_fermi_level_percent": {"Ba 5d": 38, "Fe 3d": 30, "Al 3p": 28, "the rest": 5}, "states_at_the_fermi_level_per_eV_per_atom_of_its_element": {"Ba 5d": 0.59, "Fe 3d": 0.46, "Al 3p": 0.14}}, "ground_state": {"method": "r²SCAN", "program": "our DFT code", "energy_above_hull_meV_per_atom": 108, "magnetic_order": "antiferromagnetic"}, "notes_on_the_results": {"notes": ["Within 1.5 eV of the Fermi level the density of states, per eV and atom and averaged over about 0.1 eV, is highest (1.48) at the lower end of that range. Within 1.5 eV of the Fermi level it is lowest (0.091) at +0.70 eV."]}, "run_times": {"this_property": ["Our DFT code, r²SCAN single point with density of states, 2 runs (10 atoms, 7×7×7 k-mesh, 12×12×12 k-mesh for the density of states, spin-polarised): 11 to 18 s each on 16 vCPUs (AMD EPYC).", "Of these, the runs added for the analysis of the shells (methods run: r²SCAN) used 2.9 vCPU-minutes.", "Of these, the runs added for the analysis of the Fermi level (methods run: r²SCAN) used 4.8 vCPU-minutes.", "A calculation may also rest on runs that weren't added for it."]}}